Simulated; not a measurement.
{"formula": "Y2Co2SnSiC", "space_group": "Cm", "property": "orbital make-up of the electronic states", "method": {"name": "r²SCAN, with Löwdin's projections of the states", "program": "our DFT code", "known_error": "In our tests on 61 crystals, our DFT code and VASP agreed within 0.05 eV on a centre and 1 point on a share nine times in ten, but another choice of orbitals often changes a share by 10 to 60% of itself, and typically moves a centre by 0.1 eV, or by 0.3 for an early metal's d and 0.7 for a metal's p."}, "notes": ["Our DFT code projects the states on free atoms' orbitals, made orthogonal by Löwdin's method, and our own script averages over energy, so counts and shares are approximate.", "A shell's centre is the mean energy of the middle 80% of its filled states, over all its element's atoms, and its marks are the means around their 10% and 90% points. Its count includes its share of the bonds, so a formally empty shell has one too.", "Energies are from the Fermi level, and states are counted down to −12 eV, or −17 for Y 4d, Sn 5s, Sn 5p, Si 3p and C 2p. A shell may have gaps between its marks, so its centre is a mean and needn't be a level. Weight in a distant band can pull a mark far out, and the centre too.", "Densities of states are of both spins, and are converged to about 5%, except beside narrow peaks and in dips. Those at the Fermi level are averaged over about 0.1 eV, so beside a steep edge they take in its tail.", "The rest of the states lies in shells that aren't named, such as most elements' outer s, or in no orbital, as between the atoms. Most metals' empty p shells aren't projected on, so their neighbours' counts and shares take in part of that weight.", "The d shell of Y is wide enough to take in part of the neighbours' states, so its weight in the filled states and at the Fermi level can be too high.", "These states are calculated without spin–orbit coupling, which would split Sn 5p.", "The remaining notes are on the crystal's structure and ground state.", "r²SCAN puts the magnetic metals Cr, Fe and Co too low in energy beside many of their compounds, so one that has been made can seem unstable, most of all where that element is among its competing phases.", "r²SCAN can give a metal moments that are too large, or that the real one lacks, and can choose the wrong order."], "values": {"filled_shells": {"Y 4d": {"electrons_per_atom": 2.1, "centre_eV": -2.83, "lower_mark_eV": null, "upper_mark_eV": -0.4}, "Co 3d": {"electrons_per_atom": 7.9, "centre_eV": -2.41, "lower_mark_eV": -4.5, "upper_mark_eV": -0.9}, "Sn 5s": {"electrons_per_atom": 1.3, "centre_eV": -8.17, "lower_mark_eV": -9.6, "upper_mark_eV": -4.5}, "Sn 5p": {"electrons_per_atom": 3.0, "centre_eV": -3.06, "lower_mark_eV": -5.8, "upper_mark_eV": -1.0}, "Si 3p": {"electrons_per_atom": 3.0, "centre_eV": -3.25, "lower_mark_eV": -5.5, "upper_mark_eV": -1.2}, "C 2p": {"electrons_per_atom": 3.3, "centre_eV": -4.17, "lower_mark_eV": -5.3, "upper_mark_eV": -1.7}}, "states_at_the_fermi_level_per_eV_per_atom": 0.49, "mean_states_per_eV_per_atom_in_ranges_from_the_fermi_level": {"−1.5 to 0 eV": 0.62, "−0.3 to 0 eV": 0.5, "0 to 0.3 eV": 0.52, "0 to 1.5 eV": 0.53}, "shares_at_the_fermi_level_percent": {"Co 3d": 41, "Y 4d": 34, "Sn 5p": 7, "C 2p": 7, "Si 3p": 6, "the rest": 5}, "states_at_the_fermi_level_per_eV_per_atom_of_its_element": {"Y 4d": 0.58, "Co 3d": 0.71, "Sn 5s": 0.014, "Sn 5p": 0.25, "Si 3p": 0.21, "C 2p": 0.23}}, "structure": {"cell": {"a": 10.952, "b": 3.975, "c": 6.993, "beta": 128.89}, "sites": [["Y", "2a", 0, 0, 0], ["Y", "2a", 0.1156, 0, 0.5736], ["Co", "2a", 0.3558, 0, 0.1737], ["Co", "2a", 0.7323, 0, 0.3361], ["Sn", "2a", 0.3994, 0, 0.5806], ["Si", "2a", 0.7237, 0, 0.9968], ["C", "2a", 0.5489, 0, 0.272]], "relaxed_in": "r²SCAN", "starting_structure": "a calculated one from the Open Quantum Materials Database"}, "ground_state": {"method": "r²SCAN", "program": "our DFT code", "energy_above_hull_meV_per_atom": 103, "magnetic_order": "antiferromagnetic"}, "notes_on_the_results": {"notes": ["Part of Y 4d lies far down, among the s bands, which pull its lower mark down to −8.2 eV, so that isn't given as a value.", "Within 1.5 eV of the Fermi level the density of states, per eV and atom and averaged over about 0.1 eV, is highest (1.16) at the lower end of that range. Within 1.5 eV of the Fermi level it is lowest (0.29) at the upper end of that range."]}, "run_times": {"this_property": ["Our DFT code, r²SCAN single point with density of states (28 atoms, 144 k-points, 612-point k-mesh for the density of states, spin-polarised): 25 min on 16 vCPUs (Intel Xeon)."]}}